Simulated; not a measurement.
{"material": "amorphous SiO₂/largely crystalline HfO₂ with an oxide layer of 75% La and 25% Ac", "family": "dipole layers between amorphous silica and largely crystalline hafnia", "design": {"dopant": "Ac", "codopant": "La", "share": 75}, "added_cations_1e14_per_cm2": {"Ac": 1.81, "La": 5.44}, "method": "Learned potentials made this structure. NEP89 quenched the two films, and PET-MAD relaxed them, and then, with every mass set to 25 u, melted the middle of the stack at 5000 K, held it at 3200 K for 4.5 ps, cooled it to 1400 K in 9 ps and then to 100 K, and relaxed it. r²SCAN at 500 eV (PAW, Γ point, dipole correction) then relaxed it for up to 12 steps, towards 0.12 eV/Å. Atoms tagged 0 stayed where the potentials put them, and those tagged 2 moved as one body. The undoped stacks' and crystalline oxides' values were calculated beforehand in the DFT code, with the same PAW files. A threshold shift is the vacuum step of a blank, which is the same stack with a layer of HfO₂, less this stack's.", "check_against_measurements": "This method missed its check: for six elements, differences between mean shifts were 0.32 V off, where 0.25 was allowed and predicting no change gives 0.44. That supports a large change's direction, and not its size. The other quantities are unchecked. No measured shift was compared for Ac.", "limits": "There is no silicon channel, gate metal or fixed charge, and the layer was put at the interface by hand. The potentials have no explicit long-range electrostatics. PET-MAD's energies favour large dipoles more than r²SCAN's do, so it probably exaggerates differences between layers. The slab's free faces can set its gap. The melt's height is fixed by an assumed volume for each oxide, which the added thickness mostly repeats.", "note": "This is one small glass. Its step scatters from glass to glass by 0.6 to 1.2 V, depending on the layer, so only the mean of many is a prediction. A state's shares are as the DFT code divides it among the atoms, and another division would give other shares.", "zero_of_the_shifts": "The blank only adds HfO₂ to HfO₂, which should shift nothing, yet its vacuum step lies 0.26 ± 0.05 V from that of the stack with no layer, for an unknown cause. So the zero of these shifts is unsure by about that much, and those from the blank were mostly more negative than the measured ones.", "threshold_shift_of_all_cells_V": {"mean": -0.598, "standard_error": 0.068, "cells": 128, "mean_from_the_stack_with_no_layer": -0.333}, "r2SCAN": {"vacuum_step_hafnia_less_silica_eV": -0.796, "slab_gap_eV": 4.219, "highest_filled_state_shares": {"Si": 0.0, "O": 0.95, "Hf": 0.05, "La": 0.0, "Ac": 0.0}, "lowest_empty_state_shares": {"Si": 0.0, "O": 0.4, "Hf": 0.55, "La": 0.05, "Ac": 0.0}, "threshold_shift_V": -0.982, "largest_force_left_eV_per_angstrom": 0.118, "dopants": {"Ac": {"effective_coordination_number": 5.96, "oxygen_bond_angstrom": 2.588, "share_of_its_oxygens_on_Si": 0.33, "share_of_its_oxygens_on_Hf": 0.83}, "La": {"effective_coordination_number": 5.53, "oxygen_bond_angstrom": 2.434, "share_of_its_oxygens_on_Si": 0.27, "share_of_its_oxygens_on_Hf": 0.77}}, "Si_O_Si_bridges": 43, "oxygens_on_one_Si": 11, "O_O_bonds": 0}, "structure_from_the_learned_potentials": {"cell_angstrom": [10.5, 10.5, 30.0], "elements": "Si O O Si O O O O O O O O O O Si O O O O Si O Si O Si O O O Si O O Si O Si Si O O O O O Si O O Si Si Si Si Si O O O O O O Si Si O O O Si Si Si Si O O O O O O Si Si O O O O O Hf O O Hf Hf O O O Hf Hf O Hf O Hf O O Hf O O O O O O O O O O Hf Hf O Hf O Hf Hf Hf O O Hf O O O O O O O O Hf O O O O O O Hf O O Hf O Hf Hf O Hf O Hf Hf Hf O O O O O O O La O La O O Ac La La O O La Ac O O La O", "tags": "01100000110010110111111101010010011001101110101111100110110000110000011012222112121222122211122222122121112111112111221112112121122211112221212211111111111111111111", "positions_angstrom": [[5.218, 5.362, 8.216], [9.692, 7.378, 12.459], [8.388, 3.765, 9.804], [4.324, 3.213, 6.327], [1.137, 1.319, 6.143], [6.629, 0.207, 6.345], [0.399, 10.289, 8.297], [4.559, 6.758, 7.657], [0.491, 4.282, 9.765], [2.756, 1.216, 12.736], [2.836, 3.386, 5.685], [2.194, 7.564, 6.873], [0.709, 8.164, 10.286], [7.838, 1.337, 8.462], [0.884, 2.794, 9.305], [9.486, 6.183, 10.276], [4.456, 1.588, 6.456], [9.06, 9.498, 9.898], [3.458, 10.394, 14.931], [9.538, 0.813, 15.604], [5.337, 5.267, 9.823], [4.21, 10.067, 9.645], [3.544, 0.943, 10.261], [5.561, 5.366, 11.44], [0.028, 6.51, 5.724], [9.54, 2.162, 14.718], [10.154, 7.907, 7.878], [0.122, 6.918, 11.199], [5.563, 3.87, 5.451], [4.366, 4.037, 7.749], [2.71, 1.908, 11.287], [4.326, 9.26, 6.504], [7.028, 4.199, 6.153], [9.54, 4.886, 9.344], [9.883, 9.924, 12.432], [3.38, 8.829, 8.869], [7.637, 2.713, 6.361], [5.727, 8.4, 13.311], [5.268, 0.489, 13.009], [1.472, 2.885, 6.421], [1.411, 5.978, 11.605], [7.33, 9.883, 11.842], [5.806, 9.62, 12.273], [0.607, 7.782, 6.554], [10.009, 8.843, 13.74], [0.201, 0.11, 6.676], [8.791, 10.252, 11.303], [2.354, 4.871, 13.763], [2.961, 3.546, 11.452], [6.702, 6.485, 11.656], [4.916, 9.358, 10.925], [1.792, 2.91, 8.013], [9.182, 0.542, 6.364], [2.616, 5.011, 12.171], [8.654, 2.162, 9.54], [9.522, 5.233, 7.774], [6.004, 4.107, 12.387], [1.258, 1.895, 10.582], [10.381, 8.952, 9.11], [7.81, 1.194, 6.861], [5.103, 0.162, 6.897], [3.623, 8.076, 7.443], [10.041, 2.152, 8.741], [8.671, 1.41, 11.005], [5.194, 0.178, 8.505], [0.514, 9.245, 5.84], [6.644, 5.122, 7.448], [0.252, 3.848, 5.948], [9.777, 5.136, 6.187], [3.939, 1.009, 13.855], [8.48, 8.386, 14.296], [8.309, 4.967, 5.465], [0.453, 4.376, 20.853], [5.482, 8.522, 22.724], [5.483, 5.803, 22.54], [1.985, 7.057, 24.122], [1.984, 5.804, 22.54], [4.521, 1.817, 20.036], [1.854, 5.576, 20.0], [5.48, 1.802, 24.113], [5.055, 6.525, 19.617], [3.73, 0.509, 24.478], [3.717, 9.273, 20.901], [7.231, 9.64, 23.01], [0.232, 4.395, 23.028], [1.979, 3.277, 22.731], [4.347, 6.873, 17.63], [7.228, 2.949, 24.548], [8.979, 1.802, 24.116], [8.982, 3.28, 22.735], [8.019, 1.129, 18.743], [6.84, 5.494, 19.614], [10.244, 0.815, 17.074], [7.231, 8.204, 24.544], [1.975, 0.554, 22.527], [8.986, 5.808, 22.546], [8.978, 0.555, 22.527], [1.984, 8.524, 22.724], [7.229, 7.201, 20.721], [0.229, 2.949, 24.549], [5.48, 0.551, 22.526], [2.762, 2.136, 18.08], [3.732, 4.392, 23.02], [9.908, 0.283, 18.928], [0.033, 9.584, 20.84], [7.63, 6.811, 13.368], [3.733, 8.206, 24.543], [1.884, 8.746, 20.224], [7.235, 2.214, 17.187], [4.342, 3.234, 18.506], [6.842, 3.47, 15.508], [2.672, 7.315, 18.953], [5.482, 7.056, 24.123], [7.898, 0.606, 15.978], [4.867, 8.299, 16.276], [2.858, 6.71, 16.053], [7.228, 0.507, 24.483], [3.735, 5.76, 24.495], [4.293, 2.373, 14.568], [9.016, 8.852, 18.774], [8.732, 3.788, 17.383], [3.733, 9.64, 23.006], [8.883, 5.846, 19.413], [8.624, 5.125, 14.085], [7.233, 5.761, 24.5], [6.42, 6.229, 14.88], [8.983, 8.527, 22.732], [10.381, 2.113, 19.644], [9.862, 4.056, 19.104], [5.482, 3.276, 22.729], [0.24, 5.761, 24.503], [1.978, 1.802, 24.115], [3.305, 4.196, 20.206], [5.597, 8.44, 20.4], [7.765, 5.262, 16.195], [4.247, 4.859, 17.242], [0.234, 9.642, 23.008], [0.227, 0.507, 24.484], [8.985, 7.059, 24.128], [9.147, 7.77, 20.456], [7.231, 4.394, 23.025], [5.427, 9.079, 18.565], [3.73, 2.95, 24.544], [0.237, 8.205, 24.542], [0.954, 4.902, 18.337], [5.32, 1.695, 17.302], [7.258, 4.095, 20.951], [1.642, 10.236, 18.955], [2.139, 1.966, 20.433], [4.064, 5.83, 12.081], [7.857, 2.973, 13.426], [0.892, 7.992, 14.175], [6.62, 6.299, 17.566], [7.428, 8.628, 16.736], [6.661, 1.713, 20.661], [3.542, 8.132, 14.368], [7.074, 9.742, 20.917], [6.394, 3.603, 18.622], [3.692, 0.106, 17.41], [0.703, 5.922, 15.43], [9.138, 6.653, 16.369], [0.601, 7.143, 20.524], [4.579, 4.493, 14.83], [10.187, 10.033, 14.904]]}, "structure_after_r2SCAN": {"cell_angstrom": [10.5, 10.5, 30.0], "elements": "Si O O Si O O O O O O O O O O Si O O O O Si O Si O Si O O O Si O O Si O Si Si O O O O O Si O O Si Si Si Si Si O O O O O O Si Si O O O Si Si Si Si O O O O O O Si Si O O O O O Hf O O Hf Hf O O O Hf Hf O Hf O Hf O O Hf O O O O O O O O O O Hf Hf O Hf O Hf Hf Hf O O Hf O O O O O O O O Hf O O O O O O Hf O O Hf O Hf Hf O Hf O Hf Hf Hf O O O O O O O La O La O O Ac La La O O La Ac O O La O", "tags": "01100000110010110111111101010010011001101110101111100110110000110000011012222112121222122211122222122121112111112111221112112121122211112221212211111111111111111111", "positions_angstrom": [[5.218, 5.362, 8.216], [9.748, 7.468, 12.38], [8.37, 3.811, 9.781], [4.324, 3.213, 6.327], [1.137, 1.319, 6.143], [6.629, 0.207, 6.345], [0.399, 10.289, 8.297], [4.559, 6.758, 7.657], [0.47, 4.28, 9.783], [2.729, 1.391, 12.695], [2.836, 3.386, 5.685], [2.194, 7.564, 6.873], [0.767, 8.2, 10.247], [7.838, 1.337, 8.462], [0.86, 2.807, 9.282], [9.52, 6.23, 10.247], [4.456, 1.588, 6.456], [9.046, 9.488, 9.877], [3.33, 10.489, 14.838], [9.818, 1.033, 15.322], [5.329, 5.245, 9.801], [4.206, 10.068, 9.631], [3.515, 0.922, 10.241], [5.604, 5.367, 11.398], [0.028, 6.51, 5.724], [9.912, 2.308, 14.345], [10.154, 7.907, 7.878], [0.175, 6.961, 11.157], [5.563, 3.87, 5.451], [4.366, 4.037, 7.749], [2.691, 1.956, 11.204], [4.326, 9.26, 6.504], [7.028, 4.199, 6.153], [9.54, 4.917, 9.344], [9.985, 10.011, 12.316], [3.38, 8.829, 8.869], [7.637, 2.713, 6.361], [5.888, 8.422, 13.161], [5.158, 0.445, 12.965], [1.472, 2.885, 6.421], [1.465, 6.017, 11.517], [7.358, 10.094, 11.79], [5.858, 9.694, 12.195], [0.607, 7.782, 6.554], [10.128, 8.935, 13.629], [0.201, 0.11, 6.676], [8.845, 10.333, 11.246], [2.365, 4.758, 13.618], [2.96, 3.598, 11.233], [6.771, 6.461, 11.55], [4.977, 9.363, 10.863], [1.792, 2.91, 8.013], [9.182, 0.542, 6.364], [2.647, 5.01, 12.058], [8.659, 2.218, 9.485], [9.522, 5.233, 7.774], [6.004, 4.089, 12.315], [1.224, 1.878, 10.533], [10.381, 8.952, 9.11], [7.81, 1.194, 6.861], [5.103, 0.162, 6.897], [3.623, 8.076, 7.443], [10.019, 2.229, 8.641], [8.777, 1.48, 10.934], [5.194, 0.178, 8.505], [0.514, 9.245, 5.84], [6.644, 5.122, 7.448], [0.252, 3.848, 5.948], [9.777, 5.136, 6.187], [3.893, 1.1, 13.804], [8.552, 8.595, 14.133], [8.309, 4.967, 5.465], [0.752, 4.624, 20.544], [5.806, 8.816, 22.421], [5.807, 6.097, 22.236], [2.309, 7.352, 23.818], [2.308, 6.098, 22.236], [4.768, 2.142, 19.88], [2.106, 5.839, 19.65], [5.804, 2.096, 23.81], [5.297, 6.873, 19.379], [4.054, 0.803, 24.174], [4.01, 9.549, 20.59], [7.555, 9.934, 22.707], [0.556, 4.689, 22.724], [2.303, 3.571, 22.428], [4.594, 7.033, 17.348], [7.552, 3.244, 24.244], [9.303, 2.096, 23.812], [9.306, 3.575, 22.431], [8.292, 1.312, 18.452], [7.077, 5.807, 19.387], [10.516, 1.118, 16.791], [7.555, 8.498, 24.24], [2.299, 0.848, 22.223], [9.31, 6.103, 22.242], [9.302, 0.849, 22.223], [2.308, 8.818, 22.42], [7.512, 7.508, 20.448], [0.554, 3.243, 24.245], [5.804, 0.846, 22.222], [3.015, 2.419, 17.858], [4.056, 4.686, 22.716], [10.199, 0.536, 18.632], [0.345, 9.856, 20.558], [7.66, 7.008, 13.235], [4.057, 8.5, 24.239], [2.176, 9.002, 19.933], [7.499, 2.435, 16.942], [4.636, 3.439, 18.281], [7.008, 3.64, 15.3], [2.929, 7.572, 18.622], [5.807, 7.35, 23.819], [8.167, 0.929, 15.651], [4.927, 8.574, 16.11], [3.147, 6.688, 15.704], [7.552, 0.802, 24.179], [4.059, 6.055, 24.191], [4.358, 2.386, 14.592], [9.342, 9.104, 18.499], [9.016, 4.018, 17.082], [4.057, 9.935, 22.703], [9.124, 6.128, 19.139], [8.718, 5.306, 13.942], [7.557, 6.055, 24.197], [6.468, 6.349, 14.717], [9.307, 8.821, 22.429], [10.58, 2.374, 19.37], [10.05, 4.32, 18.856], [5.806, 3.57, 22.425], [0.564, 6.056, 24.2], [2.302, 2.096, 23.811], [3.585, 4.512, 19.91], [5.899, 8.769, 20.099], [7.882, 5.472, 15.993], [4.549, 5.033, 17.018], [0.558, 9.937, 22.705], [0.551, 0.802, 24.18], [9.309, 7.353, 23.825], [9.438, 8.043, 20.193], [7.556, 4.689, 22.722], [5.821, 9.487, 18.307], [4.054, 3.244, 24.24], [0.561, 8.499, 24.238], [1.141, 5.165, 18.02], [5.618, 1.881, 17.182], [7.617, 4.369, 20.652], [1.922, 10.485, 18.668], [2.356, 2.288, 20.151], [4.104, 5.839, 12.039], [8.099, 3.164, 13.264], [1.01, 8.067, 14.02], [6.806, 6.591, 17.368], [7.692, 8.926, 16.553], [6.958, 1.986, 20.36], [3.604, 8.266, 14.189], [7.426, 10.034, 20.641], [6.702, 3.882, 18.366], [3.936, 0.307, 17.169], [0.833, 5.92, 15.332], [9.253, 6.853, 16.131], [0.89, 7.403, 20.237], [4.671, 4.576, 14.616], [10.359, 10.125, 14.786]]}, "run_times": ["melt and quench of 2 cells with the learned potential PET-MAD, 64 runs (164 atoms): 1,995 to 6,386 s each on 4 vCPUs (AMD EPYC, Intel Xeon).", "r²SCAN relaxation, 128 runs (164 atoms): 280 to 3,078 s each on 16 vCPUs (AMD EPYC, Intel Xeon).", "HSE06 single point, 4 runs (164 atoms): 790 to 1,304 s each on 16 vCPUs (AMD EPYC, Intel Xeon)."]}